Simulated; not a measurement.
{"formula": "Al7BN8", "space_group": "Cm", "property": "a dopant's or impurity's charge states, levels and formation energy", "of": {"defect": "Sc on B's site"}, "series": ["Guests on B's site in Al7BN8 (Cm)", "Sc on B's site in different crystals"], "results": {"r²SCAN": {"method": {"name": "r²SCAN supercell at one k-point, searched from several starting structures in PBEsol, corrected for its size, and set against HSE06's band edges, with the energies of the states that are stable or nearly so from a larger supercell of 240 atoms", "program": "VASP 6.6.1 for the supercells and the alignment of the band edges, and our DFT code for the host's permittivities, gap in HSE06 and competing phases, with our own scripts for the search, the relaxations and the size correction", "known_error": "As it's run here, against 16 measured levels of s and p elements on a site (12 in Si or Ge), this method was 0.09 eV off on average, or 7% of the gap (34% at worst), where guessing mid-gap is 31% off. That passed our mark. It gave no value for 2 more. The tests of the method as it's run here weren't blind: the calculation, and our rules for which values count, were refined after results on those cases had been seen, though nothing was fitted to them. Formation energies were checked only for 8 interstitial 3d metals in Si, and were 0.43 eV (16%) from measured ones on average, and mostly too low.", "formation_energies": "They are VASP's, all lowered by 0.10 eV, which is our DFT code's difference from it on single points at a charge of 0, each with its own elements. That is because VASP's PAW files here are lighter."}, "values": {"host_band_gap_in_HSE06_eV": 5.08, "stable_charges": [0], "further_charges_may_be_stable": true, "transition_levels": [], "formation_energy_with_fermi_level_at_valence_band_top_eV": {"0": -1.55}, "formation_energy_with_fermi_level_in_mid_gap_eV": -1.55, "growth_for_these_energies": {"favours_the_defect": "most", "chemical_potentials_from_elements_at_0_K_eV": {"Sc": -1.98, "B": -0.37}, "in_equilibrium_with": ["the phases into which the crystal would decompose, in its place", "solid BN from the Materials Project", "solid ScN from the Materials Project"]}}, "bader_charges": {"method": "Bader's partition of r²SCAN's density in our DFT code, on VASP's structures and spins, in units of e. They are usually much smaller than formal charges.", "doubt": "For this defect, or for many in silicon, our DFT code warned of the partition, or left some electrons in basins without a nucleus. So all these charges may be far off.", "by_the_cell's_charge": {"0": {"guest": 1.9, "atom_that_it_replaces": 2.16, "nearest_neighbours": [{"element": "N", "count": 4, "mean_charge": -2.35, "in_the_perfect_crystal": -2.41}]}, "−2": {"guest": 1.88, "atom_that_it_replaces": 2.16, "nearest_neighbours": [{"element": "N", "count": 4, "mean_charge": -2.36, "in_the_perfect_crystal": -2.41}]}}}, "second_code": {"method": "Our DFT code repeated the stable states in r²SCAN as single points on VASP's structures and spins, with its own PAW files and its own energies of the elements. It then searched each for a lower electronic state, with the spin free and the atoms held. The structures, the band edges, any change in a larger supercell and any hydrogen-like estimate are taken from the first calculation, so those aren't checked.", "formation_energy_from_the_elements_in_mid_gap": {"VASP_eV": -3.06, "dft_eV": -3.16}, "search_by_charge": {"0": "It found no state more than 0.05 eV lower.", "−2": "It found no state more than 0.05 eV lower."}}}, "HSE06": {"method": {"name": "HSE06 supercell at one k-point, with the atoms relaxed from where r²SCAN left them after a search in PBEsol, and corrected for its size, with r²SCAN's changes of energy in a larger supercell of 240 atoms", "program": "Our DFT code, after the semilocal runs in VASP 6.6.1, with our own scripts for the search, the relaxations and the size correction", "known_error": "As it's run here, against 18 measured levels of s and p elements on a site (13 in Si or Ge), this method was 0.08 eV off on average, or 9% of the gap (36% at worst), and mostly too high, where guessing mid-gap is 32% off. That passed our mark. The tests of the method as it's run here weren't blind: the calculation, and our rules for which values count, were refined after results on those cases had been seen, though nothing was fitted to them."}, "values": {"host_band_gap_eV": 5.04, "stable_charges": null, "transition_levels": [{"charges": "0/-2", "above_valence_band_eV": null, "below_conduction_band_eV": null}]}}, "DD-RSH-CAM": {"method": {"name": "DD-RSH-CAM supercell at one k-point, with the atoms relaxed from where r²SCAN left them after a search in PBEsol, and corrected for its size, with r²SCAN's changes of energy in a larger supercell of 240 atoms", "program": "Our DFT code, after the semilocal runs in VASP 6.6.1, with our own scripts for the search, the relaxations and the size correction", "known_error": "As it's run here, against 16 measured levels of s and p elements on a site (13 in Si or Ge), this method was 0.10 eV off on average, or 10% of the gap (42% at worst), and mostly too high, where guessing mid-gap is 31% off. That passed our mark. It gave no value for 2 more. The tests of the method as it's run here weren't blind: the calculation, and our rules for which values count, were refined after results on those cases had been seen, though nothing was fitted to them."}, "values": {"host_band_gap_eV": 5.89, "stable_charges": null, "transition_levels": [{"charges": "0/-2", "above_valence_band_eV": null, "below_conduction_band_eV": null}, {"charges": "-2/-4", "above_valence_band_eV": null, "below_conduction_band_eV": null}]}}}, "formation_energy_from_the_elements_in_mid_gap": {"about": "The guest comes from its element at 0 K, and any atom that it replaces returns to its own, so no compound limits their chemical potentials. The Fermi level is in the middle of HSE06's gap, and each method has its own lowest charge there. The elements have r²SCAN's structures and magnetic orders in each method, but for weak moments and moves worth under 0.05 eV, and any change that r²SCAN found in a larger supercell is added in each. Unless it's noted otherwise, the r²SCAN and rev-vdW-DF2 values are VASP's, shifted by our DFT code's difference from it on single points in r²SCAN. The HSE06 value comes from the same code and supercells as its levels, with no dispersion forces. The rev-vdW-DF2 value comes from single points in VASP on r²SCAN's structures and spins, at each charge within 0.5 eV of the lowest in r²SCAN. HSE06's and rev-vdW-DF2's formation energies haven't been checked against measurements. HSE06's value rests on elemental Sc, and a hybrid is poorly suited to a metal with partly filled d bands.", "r²SCAN": {"program": "VASP, shifted towards our DFT code", "charge": 0, "energy_eV": -3.16}, "HSE06": {"program": "our DFT code", "charge": 0, "energy_eV": -3.22, "by_charge_with_fermi_level_at_valence_band_top_eV": {"0": -3.22}}, "rev-vdW-DF2": {"program": "VASP, shifted towards our DFT code", "charge": 0, "energy_eV": -2.7}, "agreement": {"on_the_sign": "they agree", "spread_eV": 0.52, "spread_as_percent_of_the_mean_size": 17}}, "explaining_quantities": {"about": "These are for the first supercell, and the charges that came out stable, except those whose energy is only an estimate. Each functional relaxes from the last one's structure, and stops once it's predicted to gain under 8 meV more (16 in r²SCAN, after its first step), so distances may be a few hundredths of an Å off its own minimum, or still the last one's. One k-point can split bonds that should be equal, by as much as 6% for a soft centre in a narrow gap, and so a splitting of that size doesn't show a real distortion. A guest's move off its site may be false too. Orbitals are Kohn–Sham ones at the supercell's one k-point, which misses the band edges, and count from that functional's own valence-band top with no correction for the cell's charge, so they aren't transition levels. The nearest atoms needn't all be bonded.", "host_band_edges_on_r²SCAN's_structure_with_the_mean_potentials_aligned": {"r²SCAN": {"valence_band_top_eV": 0.0, "conduction_band_bottom_eV": 4.35}, "HSE06": {"valence_band_top_eV": -0.65, "conduction_band_bottom_eV": 4.43}}, "host_static_permittivity_in_r²SCAN_principal_values": [8.9, 9.5, 9.6], "r²SCAN": {"moments_and_shares": "within VASP's atomic spheres", "nearest_atoms_of_the_replaced_atom_Å": {"N": [1.63, 1.68, 1.71, 1.71]}, "by_charge": {"0": {"nearest_atoms_Å": {"N": [2.06, 2.07, 2.07, 2.09]}, "guest_off_its_site_Å": 0.18, "largest_move_of_a_host_atom_Å": 0.42, "the_cell's_moment_μB": 0, "highest_filled_orbital": {"eV": -0.18, "percent_on_the_guest": 1}, "lowest_empty_orbital": {"eV": 4.74, "percent_on_the_guest": 76}}, "-2": {"is_settled": false, "nearest_atoms_Å": {"N": [2.05, 2.06, 2.07, 2.09]}, "guest_off_its_site_Å": 0.17, "largest_move_of_a_host_atom_Å": 0.42, "the_cell's_moment_μB": 0, "highest_filled_orbital": {"eV": 2.85, "percent_on_the_guest": 0}, "lowest_empty_orbital": {"eV": 4.59, "percent_on_the_guest": 80}}}}, "HSE06": {"moments_and_shares": "Hirshfeld's and Voronoi's, in our DFT code", "nearest_atoms_of_the_replaced_atom_Å": {"N": [1.63, 1.68, 1.71, 1.71]}, "by_charge": {"0": {"is_settled": false, "nearest_atoms_Å": {"N": [2.06, 2.07, 2.08, 2.08]}, "guest_off_its_site_Å": 0.17, "largest_move_of_a_host_atom_Å": 0.43, "the_cell's_moment_μB": 0, "highest_filled_orbital": {"eV": -0.2, "percent_on_the_guest": 0}, "lowest_empty_orbital": {"eV": 5.61, "percent_on_the_guest": 24}}, "-2": {"is_settled": false, "nearest_atoms_Å": {"N": [2.05, 2.06, 2.08, 2.08]}, "guest_off_its_site_Å": 0.16, "largest_move_of_a_host_atom_Å": 0.42, "the_cell's_moment_μB": 0, "highest_filled_orbital": {"eV": 3.09, "percent_on_the_guest": 0}, "lowest_empty_orbital": {"eV": 5.48, "percent_on_the_guest": 34}}}}, "DD-RSH-CAM": {"moments_and_shares": "Hirshfeld's and Voronoi's, in our DFT code", "nearest_atoms_of_the_replaced_atom_Å": {"N": [1.63, 1.68, 1.71, 1.71]}, "by_charge": {"0": {"is_settled": false, "nearest_atoms_Å": {"N": [2.06, 2.08, 2.08, 2.08]}, "guest_off_its_site_Å": 0.17, "largest_move_of_a_host_atom_Å": 0.43, "the_cell's_moment_μB": 0, "highest_filled_orbital": {"eV": -0.21, "percent_on_the_guest": 0}, "lowest_empty_orbital": {"eV": 6.59}}, "-2": {"is_settled": false, "nearest_atoms_Å": {"N": [2.05, 2.06, 2.08, 2.08]}, "guest_off_its_site_Å": 0.16, "largest_move_of_a_host_atom_Å": 0.42, "the_cell's_moment_μB": 0, "highest_filled_orbital": {"eV": 3.34, "percent_on_the_guest": 0}, "lowest_empty_orbital": {"eV": 6.51, "percent_on_the_guest": 23}}, "-4": {"is_settled": false, "nearest_atoms_Å": {"N": [2.04, 2.06, 2.06, 2.09]}, "guest_off_its_site_Å": 0.15, "largest_move_of_a_host_atom_Å": 0.44, "the_cell's_moment_μB": 0, "highest_filled_orbital": {"eV": 3.51, "percent_on_the_guest": 0}, "lowest_empty_orbital": {"eV": 6.4, "percent_on_the_guest": 32}}}}}, "structure": {"host": {"relaxed_in": "r²SCAN", "relaxed_by": "our DFT code", "cell": {"a": 9.766, "b": 6.092, "c": 7.183, "beta": 132.7}, "sites": [["Al", "2a", 0, 0, 0], ["Al", "2a", 0.0951, 0, 0.6771], ["Al", "2a", 0.5158, 0, 0.004], ["Al", "4b", 0.2637, 0.2519, 0.5113], ["Al", "4b", 0.3422, 0.2447, 0.1726], ["B", "2a", 0.5887, 0, 0.6741], ["N", "2a", 0.3234, 0, 0.0039], ["N", "2a", 0.4203, 0, 0.671], ["N", "2a", 0.7938, 0, 0.9766], ["N", "2a", 0.9055, 0, 0.6749], ["N", "4b", 0.0727, 0.2707, 0.5221], ["N", "4b", 0.1504, 0.2458, 0.1743]], "starting_structure": "an ordered model of a disordered alloy, made by putting other elements into a structure from the Materials Project or the Crystallography Open Database and relaxing it with the learned potential PET-OMat"}, "defect_in_r²SCAN": {"supercell_vectors_Å": [[9.766, 0.0, 0.005], [4.883, -9.137, 0.003], [-0.018, 0.0, -10.558]], "the_16_nearest_atoms_from_the_guest_by_charge_Å": {"0": [["N", 0.46, 0.0, 2.01], ["N", 0.53, 1.75, -0.98], ["N", 0.53, -1.75, -0.97], ["N", -2.09, 0.0, 0.01], ["N", 2.78, 0.0, 0.03], ["Al", 2.31, 0.0, 1.86], ["Al", 2.39, -1.6, -0.89], ["Al", 2.39, 1.6, -0.89], ["Al", -0.14, 1.57, -2.7], ["Al", -0.14, -1.57, -2.7], ["Al", -2.59, 0.0, 1.79], ["Al", -0.13, 3.15, 0.02], ["Al", -0.13, -3.15, 0.02], ["Al", -2.65, 1.55, -0.85], ["Al", -2.65, -1.55, -0.85], ["Al", -0.14, 1.59, 2.76]], "-2, not settled": [["N", 0.5, 0.03, 1.99], ["N", 0.54, 1.74, -0.96], ["N", 0.54, -1.74, -1.0], ["N", -2.09, 0.01, -0.03], ["N", 2.8, 0.0, 0.0], ["Al", 2.36, 0.0, 1.84], ["Al", 2.4, 1.61, -0.9], ["Al", 2.4, -1.58, -0.94], ["Al", -0.14, 1.57, -2.69], ["Al", -2.58, 0.01, 1.77], ["Al", -0.13, -3.14, 0.01], ["Al", -0.13, -1.57, -2.72], ["Al", -0.11, -1.57, 2.74], ["Al", -0.12, 1.62, 2.74], ["Al", -2.64, 1.57, -0.86], ["Al", -0.11, 3.19, 0.01]]}}}, "notes": {"on all the methods": ["Charges from +2 to −4 were calculated, in a supercell of 96 atoms whose images lie 9.8 Å apart. There, at one mean-value k-point, away from Γ, VASP relaxed 62 defect structures with PBEsol, and then, with r²SCAN, the best at each charge that the defect held. A relaxation stops, often at its first step in the second functional, once it is predicted to gain under 4 meV more in the first or 8 meV in the second (16 after its first step), and that gain is counted. One that runs out of steps may have up to 50 meV left. The size correction (after Kumagai and Oba) uses a static permittivity of 8.9 to 9.6 by axis. Of the structures in PBEsol, 28 began from random distortions, at charges of 0, −1 and −2. Where PBEsol left other forms near the best there, the lowest few were relaxed in r²SCAN too. That stage found no clearly lower state that is counted.", "An electron that might trap itself beside it wasn't sought.", "Only the nearest neighbours are listed, so longer bonds may be left out.", "Every value leaves out spin–orbit coupling, which in r²SCAN hardly changes the host's gap.", "The host was relaxed with its symmetry kept. On a coarser k-mesh that both codes took, VASP's gap with the supercell's PAW files differs from our DFT code's in HSE06 by −0.005 eV (−0.1%), and in DD-RSH-CAM by −0.019 eV (−0.3%).", "DD-RSH-CAM's share of exact exchange comes from the electronic permittivity in r²SCAN, and wasn't made self-consistent. Fitted to the screening in the random-phase approximation on r²SCAN's bands, its inverse range is 1.45 Å⁻¹.", "The search can still miss a lower structure. In 91 settled defects of a random sample, twelve further random starting structures at each charge that they held lowered the least energy at some Fermi level by over 0.1 eV in 11, in r²SCAN's first supercell. The median of those falls was 0.4 eV (17% of the gap), and the largest 1.9 eV. Counting unstable charges too, 27 of 424 states fell by over 0.1 eV. This record's values include no such further random structures.", "To scale any error here, 0.1 eV is 2% of this crystal's gap in HSE06. The tests and other runs of ours that the methods' notes cite mostly used earlier builds of the programs."], "on r²SCAN": ["Its formation energy is below zero at every Fermi level, so either the crystal takes up this defect in bulk, or a competing phase that would limit it isn't listed.", "Aligned by the mean electrostatic potential, HSE06's valence-band top lies 0.65 eV below r²SCAN's, and its conduction-band bottom 0.08 eV above r²SCAN's, whose gap is 4.35 eV with the supercell's settings. Unless it is said below, a deep level stays put while those edges move, so its depth changes by that edge's shift.", "With r²SCAN, VASP also relaxed the states that are stable or nearly so in a larger supercell, of 240 atoms whose images lie 14.4 Å apart, and corrected them likewise. That changed their energies by −0.09 eV at 0, −0.09 eV at −1 and +0.12 eV at −2. The results include those changes, while the structures are the first cell's. Any other charge takes the change of the nearest one that was repeated. Counting from the valence-band top, the first cell alone gave (0/−2) at 4.87 eV. Not all of that is settled. A still larger cell might move (0/−2) by up to as much again, either way.", "At a charge of 0, it has 4 N at 2.06 to 2.09 Å, where B had 4 N at 1.63 to 1.71 Å. At a charge of −2, it has 4 N at 2.05 to 2.09 Å, where B had 4 N at 1.63 to 1.71 Å.", "These energies put the crystal 135 meV per atom above its competing phases of other formulas, so it is taken as level with them, which narrows the chemical potentials' range or fixes them.", "Where Sc has a partly filled d or f shell, its levels are less sure, since r²SCAN misplaces such a shell.", "At a charge of −2, but for the move of the conduction-band bottom to HSE06's, electrons are bound hardly more deeply than in the perfect crystal, if at all, and may lie on the host. So that charge isn't counted. Whether a charge more negative than 0 is stable isn't known, since that turns on an energy that this method can't give.", "These numbers aren't settled, and are only for information. With the Fermi level at the valence-band top, the formation energy came out at 3.44 eV at a charge of −1, 8.41 eV at −2, 14.02 eV at −3 and 19.34 eV at −4. Counted from the valence-band top, the runs put the level (0/−2) at 4.98 eV.", "N₂ is taken as no richer than at 1000 K and 1 bar, and all else is at 0 K. No growth is in equilibrium with so unstable a crystal. ", "The supercell's shape and volume were held, and the strain around this Sc reaches its images, so the formation energies may be too high or too low.", "HSE06 often makes so wide a gap too narrow, by a few tenths of an eV or, in the widest, by over 2 eV, so levels may lie further from one edge or both than is given, and one just inside the true gap may be missed. The edges' error also passes into the formation energies of charged states, and of those with a shallow or localised carrier.", "The chemical potentials rest on energies at 0 K in r²SCAN, by our DFT code, of the elements, the host and any competing phases, each relaxed within its symmetry and searched for lower magnetic states in small cells. Those phases were picked from lists of known and predicted crystals by earlier calculations and learned potentials' estimates, so one may have been missed. Unmeasured cells that seem to be only the host with a little of the guest weren't counted.", "The formation energy depends only on the difference between the two chemical potentials, and other pairs may give the same."], "on HSE06": ["Our DFT code then relaxed the perfect cell and five of the defect's structures in HSE06, on the same lattice. The perfect cell's atoms moved by up to 0.01 Å, which gained 0.01 eV, and the defect's structures were given the same moves beforehand. The valence-band top and the gap of 5.04 eV are HSE06's by our DFT code for the crystal's own cell, whose atoms were relaxed likewise, but on a k-mesh and with its symmetry kept. That narrowed the gap by 0.04 eV.", "The study in r²SCAN has these doubts. At a charge of −2, but for the move of the conduction-band bottom to HSE06's, electrons are bound hardly more deeply than in the perfect crystal, if at all, and may lie on the host. So that charge isn't counted. Whether a charge more negative than 0 is stable isn't known, since that turns on an energy that this method can't give. The hybrid started only from its structures, so a level beside a charge of −2 isn't settled here either.", "At each structure's end our DFT code searched for a lower electronic state, with the net spin free. The atoms were held in that search, so it can miss a state that is lower only once they have moved. For the states that count it found none more than 0.03 eV lower.", "With r²SCAN, VASP also relaxed the states that are stable or nearly so in a larger supercell, of 240 atoms whose images lie 14.4 Å apart, and corrected them likewise. That changed their energies by −0.09 eV at 0, −0.09 eV at −1 and +0.12 eV at −2. HSE06 wasn't run in that cell, and its energies at those charges are given the same changes. A still larger cell might move a level by up to as much again, either way. Any other charge takes the change of the nearest one that was repeated.", "As the Fermi level rises through the gap, the defect's charge seems to go from 0 to −2. (0/−2) isn't settled, and came out 4.82 eV above the valence-band top and 0.23 eV below the conduction-band bottom. It takes more than one electron at once, but there the charge −1 lies 0.08 eV higher, so near that a negative U isn't shown. No positive state was found to be stable in the gap.", "Counting from the valence-band top, the study from r²SCAN's energies, in HSE06's gap of 5.08 eV on r²SCAN's structure, has (0/−2) at 4.98 eV. Not all of that study's levels are settled.", "At a charge of 0, it has 4 N at 2.07 Å, where B had 4 N at 1.63 to 1.71 Å. At a charge of −2, it has 4 N at 2.05 to 2.08 Å, where B had 4 N at 1.63 to 1.71 Å.", "The defect's own relaxation in HSE06 gained 0.01 eV at 0, 0.01 eV at −1, 0.02 eV at −2, 0.02 eV at −3 and 0.02 eV at −4.", "The following capture's numbers are only for information, and aren't settled, since one of its two states isn't counted as stable. At a charge of −2 the defect can capture a hole from the valence-band top, which frees 4.74 eV. Of that relaxation, 0.10 eV is the correction for the cell's size, mostly for the ions' polarisation beyond it. The motion and its forces are only those within the cell. By the forces that set off that motion, the phonons' mean energy is 87 meV, and so the Huang–Rhys factor is 12. That makes the band 0.71 eV wide at half its height in the cold, and 0.74 eV at 300 K. The two states' parabolas cross 3.3 eV up, which is the classical barrier to capture without light. Any error in HSE06's gap passes into these energies. This capture is at the level (−1/−2), 4.74 eV above the valence-band top and 0.30 eV below the conduction-band bottom. That isn't among the levels above, since the state at a charge of −1 misses being stable by 0.08 eV where it comes nearest. In that state, with one unpaired electron, it has 4 N at 2.05 to 2.08 Å, where B had 4 N at 1.63 to 1.71 Å.", "Where Sc has a partly filled d or f shell, its levels are less sure, since its starting structures and spins come from semilocal functionals, and a hybrid too can misplace such a shell. That near the conduction-band bottom, and at so high a charge, (0/−2) may not lie in the gap at all, given the error of the correction for the cell's size.", "HSE06 often makes so wide a gap too narrow, by a few tenths of an eV or, in the widest, by over 2 eV, so levels may lie further from one edge or both than is given, and one just inside the true gap may be missed."], "on DD-RSH-CAM": ["Our DFT code then relaxed the perfect cell and five of the defect's structures in DD-RSH-CAM, on the same lattice. The perfect cell's atoms hardly moved. The valence-band top and the gap of 5.89 eV are DD-RSH-CAM's by our DFT code for the crystal's own cell, whose atoms were relaxed likewise, but on a k-mesh and with its symmetry kept. That hardly changed the gap. DD-RSH-CAM's share of exact exchange falls from 100% at short range to 23% at long range, which is the inverse of the crystal's electronic permittivity, and is half way between at 0.3 Å.", "The study in r²SCAN has these doubts. At a charge of −2, but for the move of the conduction-band bottom to HSE06's, electrons are bound hardly more deeply than in the perfect crystal, if at all, and may lie on the host. So that charge isn't counted. Whether a charge more negative than 0 is stable isn't known, since that turns on an energy that this method can't give. The hybrid started only from its structures, so a level beside a charge of −2 isn't settled here either.", "At each structure's end our DFT code searched for a lower electronic state, with the net spin free. The atoms were held in that search, so it can miss a state that is lower only once they have moved. For the states that count it found none more than 0.03 eV lower.", "With r²SCAN, VASP also relaxed the states that are stable or nearly so in a larger supercell, of 240 atoms whose images lie 14.4 Å apart, and corrected them likewise. That changed their energies by −0.09 eV at 0, −0.09 eV at −1 and +0.12 eV at −2. DD-RSH-CAM wasn't run in that cell, and its energies at those charges are given the same changes. A still larger cell might move a level by up to as much again, either way. Any other charge takes the change of the nearest one that was repeated.", "As the Fermi level rises through the gap, the defect's charge seems to go from 0 to −2, then −4. (0/−2) isn't settled, and came out 5.43 eV above the valence-band top and 0.47 eV below the conduction-band bottom. It takes more than one electron at once, but there the charge −1 lies 0.07 eV higher, so near that a negative U isn't shown. (−2/−4) isn't settled, and came out 5.87 eV above the valence-band top and 0.03 eV below the conduction-band bottom. It takes more than one electron at once (negative U), and there the charge −3 lies 0.20 eV higher. No positive state was found to be stable in the gap.", "Counting from the valence-band top, the study from r²SCAN's energies, in HSE06's gap of 5.1 eV, has (0/−2) at 4.98 eV. That puts (0/−2) 0.11 eV below HSE06's conduction-band bottom. Not all of that study's levels are settled.", "At a charge of 0, it has 4 N at 2.07 Å, where B had 4 N at 1.63 to 1.71 Å. At a charge of −2, it has 4 N at 2.05 to 2.08 Å, where B had 4 N at 1.63 to 1.71 Å. At a charge of −4, it has 4 N at 2.04 to 2.09 Å, where B had 4 N at 1.63 to 1.71 Å.", "The defect's own relaxation in DD-RSH-CAM gained 0.01 eV at 0, 0.02 eV at −1, 0.02 eV at −2, 0.03 eV at −3 and 0.03 eV at −4.", "The following capture's numbers are only for information, and aren't settled, since one of its two states isn't counted as stable. At a charge of −2 the defect can capture a hole from the valence-band top, which frees 5.35 eV. Of that relaxation, 0.10 eV is the correction for the cell's size, mostly for the ions' polarisation beyond it. The motion and its forces are only those within the cell. By the forces that set off that motion, the phonons' mean energy is 88 meV, and so the Huang–Rhys factor is 12. That makes the band 0.72 eV wide at half its height in the cold, and 0.74 eV at 300 K. The two states' parabolas cross 4.4 eV up, which is the classical barrier to capture without light. Any error in DD-RSH-CAM's gap passes into these energies. This capture is at the level (−1/−2), 5.35 eV above the valence-band top and 0.54 eV below the conduction-band bottom. That isn't among the levels above, since the state at a charge of −1 misses being stable by 0.07 eV where it comes nearest. In that state, with one unpaired electron, it has 4 N at 2.05 to 2.08 Å, where B had 4 N at 1.63 to 1.71 Å.", "Where Sc has a partly filled d or f shell, its levels are less sure, since its starting structures and spins come from semilocal functionals, and a hybrid too can misplace such a shell. That near the conduction-band bottom, and at so high a charge, (−2/−4) may not lie in the gap at all, given the error of the correction for the cell's size."]}, "run_times": ["HSE06 single point, with a search for lower states, in our DFT code, 2 runs (96 atoms): 156 to 316 s each on 8 vCPUs (AMD EPYC, Intel Xeon).", "HSE06 relaxation, with a search for lower states, in our DFT code, 6 runs (96 atoms): 151 to 834 s each on 8 vCPUs (AMD EPYC, Intel Xeon).", "HSE06 band edges of the host in our DFT code (16 atoms): 18 s on 16 vCPUs (AMD EPYC).", "HSE06 relaxation of the host's own cell in our DFT code (16 atoms): 50 s on 8 vCPUs (AMD EPYC).", "HSE06 band edges of the host in our DFT code (16 atoms): 128 s on 8 vCPUs (Intel Xeon).", "DD-RSH-CAM single point, with a search for lower states, in our DFT code, 2 runs (96 atoms): 243 to 421 s each on 8 vCPUs (AMD EPYC).", "DD-RSH-CAM relaxation, with a search for lower states, in our DFT code, 6 runs (96 atoms): 151 to 1,169 s each on 8 vCPUs (AMD EPYC).", "DD-RSH-CAM band edges of the host in our DFT code (16 atoms): 27 s on 16 vCPUs (AMD EPYC).", "DD-RSH-CAM relaxation of the host's own cell in our DFT code (16 atoms): 93 s on 8 vCPUs (AMD EPYC).", "DD-RSH-CAM band edges of the host in our DFT code (16 atoms): 83 s on 8 vCPUs (AMD EPYC).", "HSE06 single point of a reference in our DFT code, 2 runs (2 to 12 atoms): 19 to 32 s each on 8 vCPUs (AMD EPYC).", "r²SCAN single point, with a search for lower states, in our DFT code, 3 runs (96 atoms): 30 to 171 s each on 8 vCPUs (AMD EPYC, Intel Xeon).", "r²SCAN single point of a reference in our DFT code, 2 runs (2 to 12 atoms): 3 to 8 s each on 8 vCPUs (AMD EPYC)."]}